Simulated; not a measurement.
{"material": "amorphous SiO₂/largely crystalline HfO₂ with an oxide layer of 50% Ca and 50% Po", "family": "dipole layers between amorphous silica and largely crystalline hafnia", "design": {"dopant": "Ca", "codopant": "Po", "share": 50}, "added_cations_1e14_per_cm2": {"Ca": 3.63, "Po": 3.63}, "method": "Learned potentials made this structure. NEP89 quenched the two films, and PET-MAD relaxed them, and then, with every mass set to 25 u, melted the middle of the stack at 5000 K, held it at 3200 K for 4.5 ps, cooled it to 1400 K in 9 ps and then to 100 K, and relaxed it. r²SCAN at 500 eV (PAW, Γ point, dipole correction) then relaxed it for up to 12 steps, towards 0.12 eV/Å. Atoms tagged 0 stayed where the potentials put them, and those tagged 2 moved as one body. The undoped stacks' and crystalline oxides' values were calculated beforehand in the DFT code, with the same PAW files. A threshold shift is the vacuum step of a blank, which is the same stack with a layer of HfO₂, less this stack's.", "check_against_measurements": "This method missed its check: for six elements, differences between mean shifts were 0.32 V off, where 0.25 was allowed and predicting no change gives 0.44. That supports a large change's direction, and not its size. The other quantities are unchecked. No measured shift was compared for Ca. No measured shift was compared for Po.", "limits": "There is no silicon channel, gate metal or fixed charge, and the layer was put at the interface by hand. The potentials have no explicit long-range electrostatics. PET-MAD's energies favour large dipoles more than r²SCAN's do, so it probably exaggerates differences between layers. The slab's free faces can set its gap. The melt's height is fixed by an assumed volume for each oxide, which the added thickness mostly repeats.", "note": "This is one small glass. Its step scatters from glass to glass by 0.6 to 1.2 V, depending on the layer, so only the mean of many is a prediction. A state's shares are as the DFT code divides it among the atoms, and another division would give other shares.", "zero_of_the_shifts": "The blank only adds HfO₂ to HfO₂, which should shift nothing, yet its vacuum step lies 0.26 ± 0.05 V from that of the stack with no layer, for an unknown cause. So the zero of these shifts is unsure by about that much, and those from the blank were mostly more negative than the measured ones.", "threshold_shift_of_all_cells_V": {"mean": -0.968, "standard_error": 0.074, "cells": 127, "mean_from_the_stack_with_no_layer": -0.707}, "r2SCAN": {"vacuum_step_hafnia_less_silica_eV": -0.623, "slab_gap_eV": 3.213, "highest_filled_state_shares": {"O": 0.95, "Si": 0.0, "Hf": 0.03, "Ca": 0.0, "Po": 0.01}, "lowest_empty_state_shares": {"O": 0.47, "Si": 0.04, "Hf": 0.02, "Ca": 0.0, "Po": 0.46}, "threshold_shift_V": -0.293, "largest_force_left_eV_per_angstrom": 0.264, "dopants": {"Ca": {"effective_coordination_number": 4.62, "oxygen_bond_angstrom": 2.319, "share_of_its_oxygens_on_Si": 0.44, "share_of_its_oxygens_on_Hf": 0.61}, "Po": {"effective_coordination_number": 3.87, "oxygen_bond_angstrom": 2.112, "share_of_its_oxygens_on_Si": 0.5, "share_of_its_oxygens_on_Hf": 0.61}}, "Si_O_Si_bridges": 41, "oxygens_on_one_Si": 14, "O_O_bonds": 0}, "structure_from_the_learned_potentials": {"cell_angstrom": [10.5, 10.5, 30.0], "elements": "O O O O O O O O O O Si O O Si O Si O Si Si Si O O Si O Si Si O O O O O O O O O Si Si Si Si O O O O Si Si Si Si O O O O O O Si O Si Si Si O Si Si O O O Si O O O O O O O O O Hf O O Hf O O O O Hf Hf O Hf Hf O O O O O O O Hf Hf Hf O O O Hf O O O O Hf O O O O O Hf Hf O O O O Hf O O O Hf Hf O O Hf Hf O O O Hf O Hf O O Hf Hf O Hf O Hf O O O O Ca Po O O Ca Ca O O O Po O O Ca O Po O O Po O", "tags": "11111101011001100110110011000111111010000000110010101101010001010100000021221212222211112112111112211221111222121222221121212211222221111121221111111111111111111111", "positions_angstrom": [[0.832, 6.648, 10.764], [0.894, 0.852, 15.844], [9.596, 9.837, 11.416], [1.335, 0.484, 10.445], [1.231, 7.357, 17.324], [9.766, 4.753, 11.471], [4.453, 9.65, 7.236], [5.801, 6.075, 14.851], [8.537, 1.467, 6.787], [8.57, 8.091, 13.422], [2.293, 6.331, 11.449], [7.376, 3.233, 5.474], [0.946, 4.693, 7.476], [3.082, 3.724, 12.776], [5.638, 0.115, 11.053], [6.876, 3.673, 9.397], [5.668, 2.308, 6.999], [5.957, 0.189, 12.712], [1.38, 2.127, 10.794], [7.638, 4.477, 6.515], [7.155, 4.721, 10.568], [6.99, 2.108, 9.864], [7.037, 1.801, 6.259], [3.736, 7.984, 9.295], [9.662, 3.462, 12.416], [10.366, 10.264, 10.054], [4.227, 7.091, 6.888], [0.634, 2.072, 7.067], [2.06, 8.692, 7.369], [10.384, 3.686, 13.835], [4.673, 4.137, 12.627], [2.869, 7.626, 12.199], [6.48, 0.612, 16.796], [10.48, 2.333, 11.569], [9.538, 7.808, 15.967], [10.15, 5.696, 7.5], [9.827, 6.068, 10.557], [1.544, 3.213, 7.805], [5.978, 0.838, 9.646], [6.539, 0.26, 5.882], [0.088, 8.867, 9.201], [5.784, 6.479, 8.864], [7.687, 3.846, 8.013], [4.573, 2.698, 8.125], [7.172, 6.108, 11.446], [4.672, 6.787, 10.001], [0.469, 8.68, 7.619], [9.09, 5.178, 6.374], [8.492, 6.936, 10.958], [5.279, 3.87, 9.04], [7.357, 5.625, 12.992], [10.352, 9.984, 6.844], [2.157, 5.011, 12.386], [0.952, 10.363, 14.514], [9.738, 0.863, 8.974], [0.662, 7.609, 15.819], [5.798, 6.813, 7.257], [8.905, 9.579, 12.905], [4.536, 1.378, 9.081], [9.944, 0.983, 7.374], [3.575, 8.362, 7.706], [7.528, 10.418, 12.92], [6.461, 5.6, 6.428], [1.155, 6.338, 14.852], [6.073, 9.755, 7.099], [2.669, 2.513, 11.717], [9.519, 5.755, 8.993], [6.605, 8.215, 6.947], [3.15, 3.108, 7.464], [6.627, 10.364, 8.514], [1.504, 2.949, 9.393], [10.481, 7.232, 7.102], [4.603, 1.282, 22.709], [5.823, 3.621, 16.797], [1.101, 8.003, 24.098], [1.098, 9.257, 22.515], [7.858, 4.878, 18.848], [6.35, 5.418, 22.998], [4.323, 7.616, 16.528], [1.103, 6.531, 22.71], [6.349, 4.044, 24.468], [8.097, 9.259, 22.515], [9.851, 5.42, 22.998], [4.603, 2.751, 24.1], [4.36, 1.486, 18.648], [9.785, 1.189, 19.215], [5.349, 9.335, 16.831], [9.736, 5.139, 20.903], [8.1, 6.534, 22.708], [6.604, 5.222, 20.951], [1.179, 0.662, 18.603], [1.104, 4.006, 22.518], [5.955, 8.991, 18.673], [6.27, 0.106, 20.851], [2.884, 6.628, 18.303], [0.891, 4.17, 20.219], [5.192, 5.53, 16.683], [2.853, 1.604, 24.526], [2.85, 4.045, 24.476], [3.518, 10.278, 16.64], [6.268, 2.163, 18.011], [9.846, 1.605, 24.525], [2.853, 6.855, 24.526], [9.875, 2.601, 20.607], [8.648, 10.178, 18.527], [4.251, 2.091, 20.589], [2.022, 5.791, 19.867], [6.35, 9.295, 24.473], [8.101, 1.287, 22.7], [4.601, 6.534, 22.707], [0.187, 4.13, 18.31], [9.848, 0.169, 22.999], [4.764, 9.211, 20.376], [6.35, 6.853, 24.525], [9.851, 6.855, 24.524], [4.607, 9.258, 22.513], [4.598, 4.006, 22.517], [2.85, 0.169, 22.998], [4.902, 6.089, 18.656], [8.197, 2.302, 18.664], [1.1, 1.282, 22.715], [6.661, 6.543, 19.507], [4.602, 8.003, 24.098], [8.434, 7.575, 19.533], [2.851, 9.296, 24.467], [8.101, 2.753, 24.094], [7.711, 6.994, 14.963], [6.104, 2.792, 20.074], [8.101, 4.011, 22.512], [6.355, 1.602, 24.523], [8.1, 8.004, 24.099], [9.849, 4.047, 24.47], [6.353, 0.166, 22.997], [2.633, 3.07, 20.352], [9.335, 5.072, 15.861], [8.052, 3.695, 20.438], [7.91, 9.307, 20.243], [6.218, 7.931, 20.91], [1.101, 2.755, 24.102], [5.659, 1.705, 13.23], [2.852, 5.417, 23.003], [9.846, 9.296, 24.47], [7.28, 6.436, 17.034], [3.184, 5.178, 16.834], [5.733, 6.929, 11.269], [8.522, 10.019, 16.247], [6.424, 3.608, 13.658], [6.802, 8.668, 15.551], [2.68, 3.464, 14.33], [1.386, 9.357, 20.192], [4.142, 7.636, 14.118], [3.242, 0.206, 20.881], [1.35, 8.863, 15.083], [4.91, 9.629, 13.296], [9.338, 5.836, 17.776], [8.135, 2.942, 12.642], [9.728, 10.354, 20.791], [3.114, 9.881, 11.791], [1.894, 0.229, 13.332], [1.009, 4.366, 15.394], [9.827, 10.282, 14.101], [3.445, 5.805, 10.374], [2.506, 1.37, 17.192], [3.227, 8.334, 19.434]]}, "structure_after_r2SCAN": {"cell_angstrom": [10.5, 10.5, 30.0], "elements": "O O O O O O O O O O Si O O Si O Si O Si Si Si O O Si O Si Si O O O O O O O O O Si Si Si Si O O O O Si Si Si Si O O O O O O Si O Si Si Si O Si Si O O O Si O O O O O O O O O Hf O O Hf O O O O Hf Hf O Hf Hf O O O O O O O Hf Hf Hf O O O Hf O O O O Hf O O O O O Hf Hf O O O O Hf O O O Hf Hf O O Hf Hf O O O Hf O Hf O O Hf Hf O Hf O Hf O O O O Ca Po O O Ca Ca O O O Po O O Ca O Po O O Po O", "tags": "11111101011001100110110011000111111010000000110010101101010001010100000021221212222211112112111112211221111222121222221121212211222221111121221111111111111111111111", "positions_angstrom": [[0.831, 6.614, 10.724], [0.933, 1.032, 15.503], [9.528, 9.829, 11.345], [1.335, 0.453, 10.381], [1.029, 7.195, 17.275], [9.745, 4.729, 11.437], [4.453, 9.65, 7.236], [5.697, 5.669, 14.53], [8.537, 1.467, 6.787], [8.644, 8.027, 13.364], [2.3, 6.26, 11.341], [7.376, 3.233, 5.474], [0.946, 4.693, 7.476], [3.142, 3.667, 12.658], [5.622, 0.103, 11.033], [6.876, 3.673, 9.397], [5.668, 2.308, 6.999], [5.897, 0.141, 12.692], [1.353, 2.082, 10.759], [7.638, 4.477, 6.515], [7.16, 4.722, 10.554], [6.987, 2.109, 9.867], [7.037, 1.801, 6.259], [3.736, 7.984, 9.295], [9.662, 3.419, 12.378], [10.353, 10.26, 10.032], [4.227, 7.091, 6.888], [0.634, 2.072, 7.067], [2.06, 8.692, 7.369], [10.504, 3.63, 13.714], [4.73, 3.984, 12.427], [2.943, 7.549, 12.028], [6.27, 0.384, 16.349], [10.432, 2.286, 11.475], [9.363, 7.676, 15.915], [10.15, 5.696, 7.5], [9.818, 6.05, 10.549], [1.544, 3.213, 7.805], [5.978, 0.838, 9.646], [6.539, 0.26, 5.882], [0.088, 8.867, 9.201], [5.784, 6.479, 8.864], [7.687, 3.846, 8.013], [4.573, 2.698, 8.125], [7.195, 6.108, 11.408], [4.65, 6.761, 9.982], [0.469, 8.68, 7.619], [9.09, 5.178, 6.374], [8.488, 6.954, 10.894], [5.279, 3.87, 9.04], [7.448, 5.647, 12.929], [10.352, 9.984, 6.844], [2.214, 4.965, 12.308], [0.844, 10.335, 14.374], [9.738, 0.863, 8.974], [0.503, 7.545, 15.76], [5.798, 6.813, 7.257], [8.865, 9.514, 12.816], [4.536, 1.378, 9.081], [9.944, 0.983, 7.374], [3.575, 8.362, 7.706], [7.448, 10.283, 12.894], [6.461, 5.6, 6.428], [0.978, 6.291, 14.784], [6.073, 9.755, 7.099], [2.642, 2.43, 11.692], [9.519, 5.755, 8.993], [6.605, 8.215, 6.947], [3.15, 3.108, 7.464], [6.627, 10.364, 8.514], [1.504, 2.949, 9.393], [10.481, 7.232, 7.102], [4.449, 1.072, 22.237], [5.619, 3.417, 16.317], [0.947, 7.793, 23.626], [0.944, 9.047, 22.043], [7.726, 4.663, 18.377], [6.196, 5.208, 22.526], [4.124, 7.348, 16.054], [0.949, 6.321, 22.238], [6.195, 3.834, 23.996], [7.943, 9.049, 22.043], [9.696, 5.21, 22.526], [4.449, 2.541, 23.628], [4.328, 1.21, 18.266], [9.594, 0.924, 18.742], [5.118, 9.091, 16.385], [9.6, 4.934, 20.401], [7.946, 6.324, 22.236], [6.472, 5.011, 20.478], [0.994, 0.42, 18.19], [0.95, 3.796, 22.046], [5.715, 8.751, 18.215], [6.117, -0.087, 20.384], [2.659, 6.295, 18.222], [0.763, 3.862, 19.861], [4.977, 5.41, 16.36], [2.698, 1.394, 24.054], [2.696, 3.835, 24.004], [3.323, 10.105, 16.321], [6.153, 1.954, 17.53], [9.692, 1.395, 24.053], [2.698, 6.645, 24.054], [9.732, 2.387, 20.092], [8.403, 9.963, 18.1], [4.169, 1.883, 20.166], [2.028, 5.46, 19.872], [6.196, 9.085, 24.002], [7.947, 1.077, 22.228], [4.447, 6.324, 22.235], [0.24, 4.154, 17.873], [9.694, -0.041, 22.527], [4.599, 9.02, 19.93], [6.195, 6.643, 24.053], [9.696, 6.645, 24.052], [4.453, 9.048, 22.041], [4.444, 3.796, 22.045], [2.696, -0.041, 22.526], [4.629, 5.816, 18.382], [8.096, 2.113, 18.1], [0.946, 1.072, 22.243], [6.478, 6.348, 19.019], [4.448, 7.793, 23.626], [8.296, 7.354, 19.095], [2.697, 9.086, 23.995], [7.947, 2.543, 23.622], [7.711, 6.714, 14.774], [6.01, 2.586, 19.598], [7.947, 3.801, 22.04], [6.201, 1.392, 24.051], [7.946, 7.794, 23.627], [9.695, 3.837, 23.998], [6.199, -0.044, 22.526], [2.496, 2.737, 19.755], [8.846, 5.109, 15.599], [7.883, 3.502, 19.98], [7.74, 9.079, 19.828], [6.08, 7.744, 20.444], [0.947, 2.545, 23.63], [5.634, 1.616, 13.296], [2.698, 5.207, 22.531], [9.692, 9.086, 23.998], [6.779, 6.355, 16.845], [2.888, 4.954, 16.606], [5.705, 6.889, 11.281], [8.23, 9.805, 15.822], [6.379, 3.524, 13.64], [6.568, 8.382, 15.14], [2.832, 3.48, 14.253], [1.204, 9.15, 19.753], [4.501, 7.422, 13.665], [3.096, 0.002, 20.412], [1.063, 8.915, 15.169], [4.813, 9.591, 13.211], [9.251, 5.702, 17.533], [8.14, 2.924, 12.656], [9.562, 10.134, 20.332], [3.1, 9.793, 11.652], [1.761, -0.025, 13.128], [1.177, 4.305, 15.274], [9.723, 10.322, 13.98], [3.434, 5.732, 10.242], [2.435, 1.218, 16.953], [3.036, 8.058, 19.124]]}, "run_times": ["melt and quench of 2 cells with the learned potential PET-MAD, 64 runs (164 atoms): 1,978 to 8,835 s each on 4 vCPUs (AMD EPYC, Intel Xeon).", "r²SCAN relaxation, 127 runs (164 atoms): 495 to 2,556 s each on 16 vCPUs (AMD EPYC, Intel Xeon).", "HSE06 single point, 4 runs (164 atoms): 1,406 to 2,789 s each on 16 vCPUs (Intel Xeon)."]}